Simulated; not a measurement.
{"material": "Ti(0001) on ScN(001) (rock salt structure)", "family": "metal films on covalent crystals", "design": {"metal": "Ti(0001)", "substrate": "ScN(001)"}, "interface": "Ti(0001) on ScN(001) (rock salt structure)", "metal_structure": "hcp", "model": "A clean film on a clean face, at 0 K. It is strained to a common cell with at least six of its atoms to a layer, and never to a smaller one or a multiple of that, even where the two lattices match, so it usually meets the face at many different sites. The work of adhesion is the work to part them, or twice the metal's surface energy if that is less. The contact angle follows from it by the Young–Dupré equation.", "method": "r²SCAN+rVV10 with PAW at 450 eV, in the DFT code. The learned potential PET-MAD searched for the face's reconstruction and the film's placing, and DFT relaxed the lowest that it found, with the ceramic's lower half held and the film's outer layers rigid. There is no dipole correction. Each material's crystal and surface energy, and an insulator's band edges, were calculated once beforehand, and aren't among this design's timed runs.", "check_against_measurements": {"summary": "This method failed its check. The work of adhesion was compared with published wetting, mostly read at second hand. Nearly all is of liquid drops, whose works were divided by 0.78, the median ratio of the liquids' measured tensions to the calculated surface energies. On 27 pairs, changes were 0.65 J/m² off, where 0.45 was allowed and predicting none gives 0.61, and the values were 0.7 J/m² too high on average, perhaps because the measured faces were oxidised. Changes of metal on one crystal were 0.44 off, against 0.70, and changes of crystal 0.92, against 0.36. The angle was not scored, and the height and the barrier are unchecked. Only six of the listed crystals were compared, and no film of Sb, Bi or a compound.", "properties": {}}, "warnings": ["A barrier below about 1 eV may be no barrier at all, since r²SCAN's Fermi level stops near its own conduction edge, which lies up to 0.8 eV below HSE06's."], "caution": "Some of these results are doubtful; see the notes after them.", "work_of_adhesion_J_per_m2": 2.37, "work_to_part_J_per_m2": 2.37, "work_to_part_before_sides_relax_J_per_m2": 4.17, "work_to_part_by_PET_MAD_J_per_m2": 2.12, "given_back_as_sides_relax_J_per_m2": {"film": 0.42, "ceramic": 1.38}, "contact_angle_degrees": 91, "metal_surface_energy_J_per_m2": 2.4, "ceramic_surface_energy_mean_of_both_faces_J_per_m2": 1.58, "first_layer_above_highest_ceramic_atom_angstrom": 1.62, "first_layer_to_nearest_ceramic_atom": {"Ti–Sc": {"least_angstrom": 2.68, "mean_angstrom": 2.86, "film_atoms": 15, "film_atoms_near_the_least": 14, "near_means_within_angstrom": 0.35}, "Ti–N": {"least_angstrom": 2.09, "mean_angstrom": 2.33, "film_atoms": 15, "film_atoms_near_the_least": 12, "near_means_within_angstrom": 0.35}}, "in_the_top_angstrom_of_a_cell_of_the_bare_face": "1 N and 1 Sc", "area_angstrom2": 100.8, "film_principal_strains": [-0.0303, -0.0669], "angle_as_laid_between_film_shortest_in_plane_bond_and_face_shortest_repeat_degrees": 4.4, "k_mesh": [3, 3, 1], "electron_barrier_with_HSE06_edges_eV": -0.58, "ceramic_HSE06_gap_on_its_mesh_eV": 0.91, "barrier_range_over_the_middle_atoms_eV": 0.91, "barrier_definition": "The bulk's HSE06 conduction edge, lined up on the electrostatic potential at the slab's middle atoms, less the slab's r²SCAN+rVV10 Fermi level. The range is the span of those atoms' line-ups. That span is between single sites of a thin, relaxed slab, and isn't the mean's error. In 173 test designs the innermost atoms alone moved the mean by at most about 0.25 eV.", "bulk_HSE06_and_r2SCAN_edges_seconds_on_16_CPUs": 4, "crystals": ["ScN is indexed in Fm-3m, with a = 4.489 Å, as DFT relaxed it. It started from the Crystallography Open Database's entry 1539297, which PET-MAD relaxed first."], "structure_relaxed_by_PET_MAD": {"cell_angstrom": [[3.174, 9.523, 0.0], [-9.523, 3.174, 0.0], [0.0, 0.0, 27.316]], "elements": ["Sc", "Sc", "Sc", "Sc", "Sc", "Sc", "Sc", "Sc", "Sc", "Sc", "N", "N", "N", "N", "N", "N", "N", "N", "N", "N", "Sc", "Sc", "Sc", "Sc", "Sc", "Sc", "Sc", "Sc", "Sc", "Sc", "N", "N", "N", "N", "N", "N", "N", "N", "N", "N", "Sc", "Sc", "Sc", "Sc", "Sc", "Sc", "Sc", "Sc", "Sc", "Sc", "N", "N", "N", "N", "N", "N", "N", "N", "N", "N", "Sc", "Sc", "Sc", "Sc", "Sc", "Sc", "Sc", "Sc", "Sc", "Sc", "N", "N", "N", "N", "N", "N", "N", "N", "N", "N", "Ti", "Ti", "Ti", "Ti", "Ti", "Ti", "Ti", "Ti", "Ti", "Ti", "Ti", "Ti", "Ti", "Ti", "Ti", "Ti", "Ti", "Ti", "Ti", "Ti", "Ti", "Ti", "Ti", "Ti", "Ti", "Ti", "Ti", "Ti", "Ti", "Ti", "Ti", "Ti", "Ti", "Ti", "Ti", "Ti", "Ti", "Ti", "Ti", "Ti", "Ti", "Ti", "Ti", "Ti", "Ti", "Ti", "Ti", "Ti", "Ti", "Ti", "Ti", "Ti", "Ti", "Ti", "Ti", "Ti", "Ti", "Ti", "Ti", "Ti"], "positions_angstrom": [[-4.761, 4.761, 5.506], [-4.761, 7.936, 5.506], [-4.761, 11.11, 5.506], [-1.587, 4.761, 5.506], [-1.587, 7.936, 5.506], [-4.761, 1.587, 5.506], [-7.936, 4.761, 5.506], [-7.936, 7.936, 5.506], [1.587, 7.936, 5.506], [-1.587, 1.587, 5.506], [-6.349, 3.175, 5.5], [-6.349, 6.349, 5.5], [-6.349, 9.523, 5.5], [-3.174, 3.175, 5.5], [-3.174, 6.349, 5.5], [-3.174, 9.523, 5.5], [-0.0, 0.0, 5.5], [-0.0, 3.175, 5.5], [-0.0, 6.349, 5.5], [-0.0, 9.523, 5.5], [-6.349, 3.174, 7.69], [-6.349, 6.349, 7.69], [-6.349, 9.523, 7.69], [-3.174, 3.174, 7.69], [-3.174, 6.349, 7.69], [-3.174, 9.523, 7.69], [0.0, 0.0, 7.69], [0.0, 3.174, 7.69], [0.0, 6.349, 7.69], [-0.0, 9.523, 7.69], [-4.762, 4.762, 7.69], [-4.762, 7.936, 7.69], [-4.762, 11.11, 7.69], [-1.587, 4.762, 7.69], [-1.587, 7.936, 7.69], [-4.762, 1.587, 7.69], [-7.936, 4.762, 7.69], [1.587, 4.762, 7.69], [1.587, 7.936, 7.69], [-1.587, 1.587, 7.69], [-4.765, 4.776, 9.846], [-4.764, 7.917, 9.833], [-4.751, 11.112, 9.898], [-1.593, 4.763, 9.832], [-1.593, 7.931, 9.816], [-4.754, 1.588, 9.93], [-7.926, 4.784, 9.936], [1.595, 4.754, 9.958], [1.588, 7.934, 9.902], [-1.594, 1.585, 9.92], [-6.32, 3.209, 9.95], [-6.306, 6.354, 10.056], [-6.316, 9.492, 9.937], [-3.179, 3.214, 10.01], [-3.173, 6.344, 10.07], [-3.168, 9.479, 9.97], [-0.0, 0.002, 9.899], [-0.031, 3.203, 9.976], [-0.05, 6.352, 9.981], [-0.029, 9.493, 9.948], [-6.371, 3.177, 12.101], [-6.458, 6.348, 12.36], [-6.333, 9.562, 12.083], [-3.156, 3.061, 12.173], [-3.164, 6.318, 12.306], [-3.191, 9.605, 12.108], [-9.528, 3.155, 12.014], [-0.013, 3.154, 12.139], [0.062, 6.421, 12.129], [0.023, 9.503, 12.123], [-4.764, 4.812, 13.019], [-4.621, 7.945, 13.021], [-4.713, 11.126, 12.156], [-1.684, 4.694, 12.979], [-1.559, 7.821, 12.97], [-4.763, 1.572, 12.227], [-7.996, 4.778, 12.214], [1.558, 4.808, 12.219], [1.647, 7.91, 12.162], [-1.632, 1.532, 12.199], [-2.948, 8.479, 14.51], [-4.653, 11.28, 14.229], [-7.553, 11.096, 14.255], [-9.864, 11.927, 14.838], [-2.73, 13.482, 14.763], [-5.258, 14.038, 14.254], [-7.993, 13.928, 14.309], [-1.667, 11.036, 14.3], [-1.521, 15.931, 14.67], [-4.047, 15.907, 15.437], [-6.99, 16.312, 14.858], [-0.039, 13.808, 14.611], [-2.493, 18.41, 14.74], [-4.951, 17.896, 14.247], [-7.657, 18.887, 14.564], [-1.448, 9.505, 17.116], [-2.695, 11.959, 17.071], [-5.509, 12.248, 16.808], [-8.202, 12.535, 17.021], [-1.353, 14.378, 17.054], [-3.984, 14.369, 17.307], [-6.674, 14.821, 17.09], [-9.45, 14.991, 16.665], [0.281, 16.629, 16.886], [-2.435, 17.008, 17.215], [-5.395, 17.257, 17.144], [-8.094, 17.327, 17.074], [-4.163, 9.734, 16.925], [-6.946, 9.981, 16.992], [-6.483, 19.732, 17.019], [-2.967, 8.737, 19.503], [-4.237, 11.277, 19.503], [-6.988, 11.488, 19.503], [-9.739, 11.7, 19.503], [-2.756, 13.604, 19.503], [-5.507, 13.816, 19.503], [-8.258, 14.028, 19.503], [-1.486, 11.065, 19.503], [-1.274, 15.932, 19.503], [-4.025, 16.144, 19.503], [-6.776, 16.356, 19.503], [-0.004, 13.393, 19.503], [-2.544, 18.472, 19.503], [-5.295, 18.684, 19.503], [-8.046, 18.895, 19.503], [-1.556, 9.443, 21.816], [-2.826, 11.982, 21.816], [-5.577, 12.194, 21.816], [-8.328, 12.405, 21.816], [-1.345, 14.31, 21.816], [-4.096, 14.522, 21.816], [-6.847, 14.733, 21.816], [-9.598, 14.945, 21.816], [0.137, 16.638, 21.816], [-2.614, 16.849, 21.816], [-5.366, 17.061, 21.816], [-8.116, 17.273, 21.816], [-4.307, 9.654, 21.816], [-7.058, 9.866, 21.816], [-6.635, 19.6, 21.816]]}, "structure_relaxed_by_DFT": {"cell_angstrom": [[3.174, 9.523, 0.0], [-9.523, 3.174, 0.0], [0.0, 0.0, 27.316]], "elements": ["Sc", "Sc", "Sc", "Sc", "Sc", "Sc", "Sc", "Sc", "Sc", "Sc", "N", "N", "N", "N", "N", "N", "N", "N", "N", "N", "Sc", "Sc", "Sc", "Sc", "Sc", "Sc", "Sc", "Sc", "Sc", "Sc", "N", "N", "N", "N", "N", "N", "N", "N", "N", "N", "Sc", "Sc", "Sc", "Sc", "Sc", "Sc", "Sc", "Sc", "Sc", "Sc", "N", "N", "N", "N", "N", "N", "N", "N", "N", "N", "Sc", "Sc", "Sc", "Sc", "Sc", "Sc", "Sc", "Sc", "Sc", "Sc", "N", "N", "N", "N", "N", "N", "N", "N", "N", "N", "Ti", "Ti", "Ti", "Ti", "Ti", "Ti", "Ti", "Ti", "Ti", "Ti", "Ti", "Ti", "Ti", "Ti", "Ti", "Ti", "Ti", "Ti", "Ti", "Ti", "Ti", "Ti", "Ti", "Ti", "Ti", "Ti", "Ti", "Ti", "Ti", "Ti", "Ti", "Ti", "Ti", "Ti", "Ti", "Ti", "Ti", "Ti", "Ti", "Ti", "Ti", "Ti", "Ti", "Ti", "Ti", "Ti", "Ti", "Ti", "Ti", "Ti", "Ti", "Ti", "Ti", "Ti", "Ti", "Ti", "Ti", "Ti", "Ti", "Ti"], "positions_angstrom": [[-4.761, 4.761, 5.506], [-4.761, 7.936, 5.506], [-4.761, 11.11, 5.506], [-1.587, 4.761, 5.506], [-1.587, 7.936, 5.506], [-4.761, 1.587, 5.506], [-7.936, 4.761, 5.506], [-7.936, 7.936, 5.506], [1.587, 7.936, 5.506], [-1.587, 1.587, 5.506], [-6.349, 3.175, 5.5], [-6.349, 6.349, 5.5], [-6.349, 9.523, 5.5], [-3.174, 3.175, 5.5], [-3.174, 6.349, 5.5], [-3.174, 9.523, 5.5], [-0.0, 0.0, 5.5], [-0.0, 3.175, 5.5], [-0.0, 6.349, 5.5], [-0.0, 9.523, 5.5], [-6.349, 3.174, 7.69], [-6.349, 6.349, 7.69], [-6.349, 9.523, 7.69], [-3.174, 3.174, 7.69], [-3.174, 6.349, 7.69], [-3.174, 9.523, 7.69], [0.0, 0.0, 7.69], [0.0, 3.174, 7.69], [0.0, 6.349, 7.69], [0.0, 9.523, 7.69], [-4.762, 4.762, 7.69], [-4.762, 7.936, 7.69], [-4.762, 11.11, 7.69], [-1.587, 4.762, 7.69], [-1.587, 7.936, 7.69], [-4.762, 1.587, 7.69], [-7.936, 4.762, 7.69], [1.587, 4.762, 7.69], [1.587, 7.936, 7.69], [-1.587, 1.587, 7.69], [-4.77, 4.77, 9.858], [-4.769, 7.923, 9.844], [-4.748, 11.111, 9.9], [-1.593, 4.754, 9.849], [-1.59, 7.936, 9.83], [-4.754, 1.586, 9.942], [-7.927, 4.783, 9.941], [1.588, 4.757, 9.959], [1.587, 7.944, 9.9], [-1.593, 1.592, 9.927], [-6.323, 3.206, 9.954], [-6.313, 6.355, 10.049], [-6.314, 9.498, 9.937], [-3.179, 3.21, 10.013], [-3.175, 6.347, 10.067], [-3.172, 9.482, 9.974], [0.004, 0.007, 9.915], [-0.029, 3.2, 9.985], [-0.045, 6.353, 9.971], [-0.023, 9.495, 9.95], [-6.368, 3.182, 12.111], [-6.474, 6.37, 12.338], [-6.326, 9.571, 12.078], [-3.171, 3.077, 12.195], [-3.168, 6.328, 12.267], [-3.183, 9.573, 12.124], [-9.524, 3.163, 12.02], [-0.026, 3.169, 12.173], [0.054, 6.43, 12.114], [0.014, 9.488, 12.134], [-4.741, 4.794, 12.954], [-4.636, 7.935, 12.928], [-4.71, 11.131, 12.173], [-1.706, 4.705, 12.898], [-1.566, 7.824, 12.862], [-4.767, 1.567, 12.225], [-7.981, 4.776, 12.226], [1.559, 4.837, 12.22], [1.65, 7.918, 12.15], [-1.629, 1.539, 12.214], [-2.93, 8.438, 14.54], [-4.611, 11.304, 14.263], [-7.514, 11.106, 14.292], [-9.884, 11.914, 14.826], [-2.676, 13.468, 14.739], [-5.247, 14.047, 14.307], [-7.998, 13.93, 14.306], [-1.683, 10.99, 14.317], [-1.566, 15.907, 14.618], [-4.097, 15.969, 15.385], [-6.987, 16.326, 14.886], [-0.03, 13.87, 14.623], [-2.435, 18.418, 14.707], [-4.958, 17.959, 14.262], [-7.629, 18.874, 14.527], [-1.427, 9.542, 17.125], [-2.63, 11.966, 17.025], [-5.472, 12.215, 16.922], [-8.164, 12.515, 17.013], [-1.318, 14.427, 17.092], [-3.929, 14.322, 17.23], [-6.635, 14.793, 17.088], [-9.436, 15.014, 16.646], [0.329, 16.629, 16.899], [-2.394, 16.993, 17.158], [-5.365, 17.238, 17.158], [-8.067, 17.354, 17.098], [-4.144, 9.709, 17.024], [-6.919, 9.905, 16.964], [-6.437, 19.697, 16.955], [-2.975, 8.72, 19.505], [-4.245, 11.26, 19.505], [-6.996, 11.471, 19.505], [-9.747, 11.683, 19.505], [-2.763, 13.588, 19.505], [-5.514, 13.799, 19.505], [-8.266, 14.011, 19.505], [-1.494, 11.048, 19.505], [-1.282, 15.915, 19.505], [-4.033, 16.127, 19.505], [-6.784, 16.339, 19.505], [-0.012, 13.376, 19.505], [-2.552, 18.455, 19.505], [-5.303, 18.666, 19.505], [-8.054, 18.878, 19.505], [-1.564, 9.426, 21.818], [-2.834, 11.965, 21.818], [-5.585, 12.177, 21.818], [-8.336, 12.388, 21.818], [-1.352, 14.293, 21.818], [-4.104, 14.504, 21.818], [-6.855, 14.716, 21.818], [-9.606, 14.928, 21.818], [0.129, 16.621, 21.818], [-2.622, 16.832, 21.818], [-5.373, 17.044, 21.818], [-8.124, 17.256, 21.818], [-4.315, 9.637, 21.818], [-7.066, 9.849, 21.818], [-6.643, 19.584, 21.818]]}, "notes_on_the_results": {"known_limit": "The work to part is the strained film's, while the metal's surface energy is the unstrained one. The contact angle, the cap on the work of adhesion and any interface energy therefore mix the two, and may be biased where the strain changes the film's area by over 5%, as it does in this cell. The size of that bias wasn't calculated. The size of a negative barrier is unsure. Such a value says only that this method finds no barrier, with r²SCAN+rVV10's Fermi level above even HSE06's bulk conduction edge. Electrons can then enter the ceramic and bend its bands over 1 to 3 nm, so the value depends on the depth at which it's read, which here is the middle of a thin slab. On TiO₂ and titanates, and less so on NaTaO₃ and WO₃, a negative value may come more from the line-up than from bending, as it depends on which atoms place the edge. Which atoms place the edge correctly wasn't established.", "warnings": ["The ceramic's top, from which the height is taken, is at its highest N, and 0.82 Å above the bare face's. Of the atoms in its outer 1 Å, 4 of 10 N have risen by 0.73 to 0.82 Å, 2 of 10 Sc have risen by 0.14 to 0.21 Å and 1 of 10 Sc has sunk by 0.11 Å. The rest have kept their heights within 0.1 Å.", "With so narrow a gap in HSE06, the slab probably has next to none in r²SCAN, so the barrier means little."]}, "run_times": ["search of a film's placings with PET-MAD (140 atoms): 287 s on 16 vCPUs (AMD EPYC).", "r²SCAN+rVV10 relaxation of a slab, 5 runs (60 to 140 atoms): 51 to 950 s each on 16 vCPUs (AMD EPYC).", "r²SCAN+rVV10 levels of a slab (140 atoms): 117 s on 16 vCPUs (AMD EPYC)."]}